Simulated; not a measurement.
{"formula": "CaZrO3", "space_group": "Pnma", "property": "the bulk modulus, at the volume where the RPA's energy is least", "method": {"name": "the RPA on the bulk modulus, starting from the crystal as relaxed in r²SCAN", "program": "VASP 6.6.1; our DFT code", "by_quantity": ["bulk modulus: RPA"], "in_general": "Exact exchange plus correlation in the random-phase approximation (RPA), on r²SCAN's orbitals (usually PBEsol's with Na), at five volumes, without vibrations. The ground state's method gives the curve's shape. Against measurements listed by Goldzak et al. (2022) and Levämäki et al. (2014), it missed on average by 2% for seven simple insulators, 4% for ten nonmagnetic transition metals and 7% for five soft metals. r²SCAN missed by 3, 8 and 6%. VASP gives the exchange and correlation energies, or our DFT code for a soft metal, and the other repeats them only in a separate check. Our own scripts choose the cells, combine and extrapolate the runs, and fit the curve.", "caveats": ["The error is judged from the energies' scatter and their changes with the settings, and from the error of the volume, on which a modulus depends steeply. It leaves out the RPA's own error."]}, "notes": ["VASP calculated the energy by the RPA, with exact exchange, on r²SCAN's orbitals, at 11.67, 12.27, 12.90, 13.56 and 14.25 Å³ per atom. The cell's shape changes as it does under a slight pressure in r²SCAN. At each volume, r²SCAN relaxed the atoms.", "The error is judged from the energies' scatter and their changes with the settings, and from the error of the volume, on which a modulus depends steeply. It leaves out the RPA's own error. The calculations went as far as 18 k-points, with reduced cutoffs on the finest mesh."], "values": {"bulk_modulus_by_the_RPA_in_GPa": 165}, "structure": {"cell": {"a": 5.771, "b": 8.013, "c": 5.579}, "sites": [["Ca", "4c", 0.0516, 0.25, 0.4862], ["Zr", "4a", 0, 0, 0], ["O", "4c", 0.4583, 0.25, 0.6078], ["O", "8d", 0.2002, 0.5573, 0.6975]], "relaxed_in": "r²SCAN", "starting_structure": "a measured one from the Crystallography Open Database"}, "notes_on_the_results": {"notes": ["Bulk modulus by the RPA: 165 ± 23 GPa, at zero pressure and without vibrations. That is at 12.89 Å³ per atom, where its energy is least.", "From the same cells r²SCAN gives 163 GPa, at its own 12.90 Å³ per atom. The two methods' own moduli differ by no more than the error, so this doesn't settle which is the larger.", "At those volumes the RPA's energy lies 70, 16, 0, 16 and 62 meV per atom above the lowest of them, and r²SCAN's figures are 70, 17, 0, 16 and 61.", "r²SCAN's curve is scaled and tilted to fit the RPA's energies, which scatter about it by 0.3 meV per atom. The symmetry is kept, so nothing here tests whether the crystal is stable."], "on_the_method": {"uncertainty_of_the_calculation": {"bulk modulus": "23 GPa"}}}, "run_times": {"this_calculation": ["Our DFT code, r²SCAN relaxation in a fixed cell, 10 runs (20 atoms, 150 k-points): from 6 s (1 step) to 61 s (8 steps) on 16 vCPUs, summing to 3.7 min."]}}